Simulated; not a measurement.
{"material": "amorphous SiO₂/largely crystalline HfO₂ with an oxide layer of 50% Li and 50% Ta", "family": "dipole layers between amorphous silica and largely crystalline hafnia", "design": {"dopant": "Li", "codopant": "Ta", "share": 50}, "added_cations_1e14_per_cm2": {"Li": 3.63, "Ta": 3.63}, "method": "Learned potentials made this structure. NEP89 quenched the two films, and PET-MAD relaxed them, and then, with every mass set to 25 u, melted the middle of the stack at 5000 K, held it at 3200 K for 4.5 ps, cooled it to 1400 K in 9 ps and then to 100 K, and relaxed it. r²SCAN at 500 eV (PAW, Γ point, dipole correction) then relaxed it for up to 12 steps, towards 0.12 eV/Å. Atoms tagged 0 stayed where the potentials put them, and those tagged 2 moved as one body. The undoped stacks' and crystalline oxides' values were calculated beforehand in the DFT code, with the same PAW files. A threshold shift is the vacuum step of a blank, which is the same stack with a layer of HfO₂, less this stack's.", "check_against_measurements": "This method missed its check: for six elements, differences between mean shifts were 0.32 V off, where 0.25 was allowed and predicting no change gives 0.44. That supports a large change's direction, and not its size. The other quantities are unchecked. No measured shift was compared for Li.", "limits": "There is no silicon channel, gate metal or fixed charge, and the layer was put at the interface by hand. The potentials have no explicit long-range electrostatics. PET-MAD's energies favour large dipoles more than r²SCAN's do, so it probably exaggerates differences between layers. The slab's free faces can set its gap. The melt's height is fixed by an assumed volume for each oxide, which the added thickness mostly repeats.", "note": "This is one small glass. Its step scatters from glass to glass by 0.6 to 1.2 V, depending on the layer, so only the mean of many is a prediction. A state's shares are as the DFT code divides it among the atoms, and another division would give other shares.", "zero_of_the_shifts": "The blank only adds HfO₂ to HfO₂, which should shift nothing, yet its vacuum step lies 0.26 ± 0.05 V from that of the stack with no layer, for an unknown cause. So the zero of these shifts is unsure by about that much, and those from the blank were mostly more negative than the measured ones.", "threshold_shift_of_all_cells_V": {"mean": -0.584, "standard_error": 0.069, "cells": 128, "mean_from_the_stack_with_no_layer": -0.319}, "r2SCAN": {"vacuum_step_hafnia_less_silica_eV": -0.076, "slab_gap_eV": 3.544, "highest_filled_state_shares": {"O": 0.94, "Si": 0.0, "Hf": 0.06, "Ta": 0.0, "Li": 0.0}, "lowest_empty_state_shares": {"O": 0.52, "Si": 0.13, "Hf": 0.04, "Ta": 0.29, "Li": 0.02}, "threshold_shift_V": -0.899, "largest_force_left_eV_per_angstrom": 0.093, "dopants": {"Li": {"effective_coordination_number": 3.19, "oxygen_bond_angstrom": 1.971, "share_of_its_oxygens_on_Si": 0.33, "share_of_its_oxygens_on_Hf": 0.5}, "Ta": {"effective_coordination_number": 4.63, "oxygen_bond_angstrom": 1.915, "share_of_its_oxygens_on_Si": 0.21, "share_of_its_oxygens_on_Hf": 0.58}}, "Si_O_Si_bridges": 43, "oxygens_on_one_Si": 10, "O_O_bonds": 0}, "structure_from_the_learned_potentials": {"cell_angstrom": [10.5, 10.5, 29.0], "elements": "O O O O O O Si O Si Si Si O O O O O Si Si Si O O O O O O Si Si Si O O O Si O O O O Si O O O O Si O O O O Si Si O O Si Si O O Si O O O O O Si Si Si Si O O O Si O O O Si O O Hf O O Hf O Hf O O O Hf O Hf O O O O Hf O Hf Hf Hf Hf O O O O O O Hf O O O Hf O Hf O O O O Hf O O Hf Hf O O O Hf O O Hf O Hf O O O Hf Hf O O O Hf Hf O O O O Hf O O O Ta O O O Ta Ta O Li O O Ta O O O Li O Li O Li", "tags": "10111001101101000101001001100010000101111001000010001111001111100101010121112212222122111221211121121122211112112222121221122112211122122111222111111111111111111111", "positions_angstrom": [[7.862, 2.502, 10.189], [5.072, 6.774, 6.703], [2.201, 6.467, 12.711], [5.993, 4.475, 9.613], [0.687, 8.3, 12.048], [7.881, 7.636, 6.366], [1.552, 8.604, 6.709], [3.608, 2.21, 12.83], [4.491, 5.109, 9.83], [4.148, 9.952, 6.541], [8.979, 8.98, 14.368], [4.566, 6.523, 10.595], [2.979, 3.093, 6.61], [6.747, 6.946, 15.744], [3.766, 5.393, 8.433], [9.77, 1.144, 8.798], [4.413, 2.364, 6.842], [7.271, 0.112, 16.269], [8.202, 1.289, 9.202], [3.657, 3.945, 10.646], [1.189, 4.68, 8.192], [5.832, 3.13, 6.534], [1.33, 0.443, 12.445], [2.469, 7.542, 7.573], [9.342, 5.638, 5.645], [0.933, 6.77, 11.753], [4.203, 2.622, 11.421], [9.357, 4.074, 6.092], [6.7, 7.83, 8.558], [0.802, 9.751, 7.572], [1.176, 6.453, 10.174], [0.252, 5.694, 9.053], [4.373, 0.968, 5.994], [9.897, 6.681, 8.053], [2.63, 5.498, 6.11], [8.406, 7.405, 10.521], [3.447, 0.871, 8.995], [6.004, 5.851, 18.532], [0.34, 10.011, 10.271], [7.654, 4.872, 11.558], [10.048, 5.96, 12.158], [7.42, 2.819, 6.814], [1.883, 1.278, 8.812], [4.798, 0.15, 13.984], [0.444, 3.66, 6.004], [4.423, 2.023, 8.43], [1.805, 4.212, 6.736], [0.62, 0.262, 8.811], [6.201, 8.548, 11.076], [3.784, 10.035, 8.134], [9.432, 7.019, 6.513], [6.34, 7.835, 6.98], [5.807, 2.871, 11.65], [9.545, 5.01, 9.88], [7.33, 8.555, 9.912], [4.693, 7.286, 13.048], [8.34, 2.939, 5.406], [7.462, 1.465, 7.747], [3.677, 9.007, 11.429], [3.822, 1.132, 10.621], [3.168, 7.428, 13.642], [8.816, 5.893, 11.039], [4.805, 7.855, 11.492], [3.541, 6.37, 7.158], [8.438, 3.956, 7.49], [7.788, 10.157, 9.695], [2.795, 9.296, 5.836], [6.879, 3.685, 10.735], [5.598, 9.187, 6.416], [9.639, 9.914, 13.143], [0.24, 7.899, 5.969], [0.304, 9.836, 11.914], [7.692, 3.045, 21.576], [3.37, 3.012, 18.003], [2.229, 6.577, 19.464], [6.385, 8.335, 19.477], [7.692, 10.046, 21.577], [3.854, 1.292, 22.073], [0.172, 6.001, 15.15], [1.188, 6.54, 23.168], [7.736, 1.294, 23.533], [10.22, 6.542, 21.774], [10.219, 3.042, 21.776], [7.581, 2.949, 19.428], [2.483, 4.791, 23.544], [1.188, 3.04, 23.169], [2.827, 8.959, 14.022], [6.344, 1.06, 19.436], [8.865, 1.294, 19.91], [7.735, 4.793, 23.532], [6.443, 3.04, 23.163], [3.278, 10.354, 17.725], [9.106, 4.792, 22.061], [2.034, 3.304, 19.583], [2.147, 2.334, 16.343], [10.184, 1.377, 18.291], [0.042, 1.291, 23.589], [3.051, 5.768, 17.677], [9.568, 2.891, 13.992], [5.296, 1.29, 23.594], [2.162, 0.744, 15.063], [8.703, 2.811, 17.783], [1.189, 10.04, 23.169], [0.042, 4.792, 23.59], [2.442, 6.544, 21.587], [0.988, 6.92, 17.501], [3.814, 10.277, 15.675], [9.684, 8.497, 15.811], [4.731, 1.358, 18.243], [10.218, 10.041, 21.778], [3.455, 8.299, 19.948], [3.676, 1.166, 19.943], [4.966, 10.041, 21.781], [6.442, 6.54, 23.162], [2.483, 1.294, 23.546], [5.295, 8.29, 23.594], [3.304, 0.093, 12.668], [9.106, 1.291, 22.061], [1.111, 1.333, 19.767], [2.441, 3.046, 21.586], [7.693, 6.545, 21.576], [7.548, 6.671, 19.407], [1.006, 8.265, 19.582], [2.483, 8.293, 23.543], [3.855, 8.291, 22.072], [0.599, 10.122, 17.918], [7.432, 9.917, 19.514], [5.296, 4.791, 23.594], [7.735, 8.292, 23.531], [8.345, 4.779, 19.892], [2.222, 9.991, 19.476], [10.175, 8.354, 18.023], [0.041, 8.29, 23.591], [4.967, 3.041, 21.781], [8.683, 6.884, 17.665], [6.443, 10.04, 23.163], [9.106, 8.291, 22.061], [0.921, 2.931, 17.876], [4.173, 1.732, 16.134], [7.332, 1.68, 15.716], [4.967, 6.54, 21.78], [3.854, 4.79, 22.073], [2.441, 10.047, 21.587], [3.651, 4.782, 19.94], [8.424, 4.695, 15.631], [8.48, 6.621, 15.71], [5.764, 10.34, 16.816], [2.01, 4.067, 15.502], [8.281, 10.313, 17.577], [1.763, 5.857, 16.063], [8.86, 2.82, 15.676], [10.36, 1.671, 16.104], [10.029, 4.738, 13.773], [8.947, 8.39, 19.774], [1.039, 4.981, 19.739], [4.711, 4.696, 17.882], [8.567, 7.494, 13.893], [5.862, 3.174, 18.395], [3.175, 6.72, 15.106], [0.365, 1.187, 14.114], [7.712, 9.838, 14.921], [5.25, 6.134, 15.111], [4.986, 4.622, 16.12], [4.988, 2.101, 14.415]]}, "structure_after_r2SCAN": {"cell_angstrom": [10.5, 10.5, 29.0], "elements": "O O O O O O Si O Si Si Si O O O O O Si Si Si O O O O O O Si Si Si O O O Si O O O O Si O O O O Si O O O O Si Si O O Si Si O O Si O O O O O Si Si Si Si O O O Si O O O Si O O Hf O O Hf O Hf O O O Hf O Hf O O O O Hf O Hf Hf Hf Hf O O O O O O Hf O O O Hf O Hf O O O O Hf O O Hf Hf O O O Hf O O Hf O Hf O O O Hf Hf O O O Hf Hf O O O O Hf O O O Ta O O O Ta Ta O Li O O Ta O O O Li O Li O Li", "tags": "10111001101101000101001001100010000101111001000010001111001111100101010121112212222122111221211121121122211112112222121221122112211122122111222111111111111111111111", "positions_angstrom": [[7.864, 2.514, 10.17], [5.072, 6.774, 6.703], [2.277, 6.413, 12.587], [6.013, 4.489, 9.597], [0.773, 8.287, 12.031], [7.881, 7.636, 6.366], [1.552, 8.604, 6.709], [3.58, 2.245, 12.799], [4.517, 5.139, 9.823], [4.148, 9.952, 6.541], [8.922, 8.85, 14.12], [4.608, 6.582, 10.516], [2.979, 3.093, 6.61], [6.772, 6.755, 15.483], [3.766, 5.393, 8.433], [9.77, 1.144, 8.798], [4.413, 2.364, 6.842], [7.283, -0.017, 16.016], [8.202, 1.289, 9.202], [3.68, 3.982, 10.64], [1.189, 4.68, 8.192], [5.832, 3.13, 6.534], [1.238, 0.448, 12.269], [2.469, 7.542, 7.573], [9.342, 5.638, 5.645], [0.977, 6.761, 11.701], [4.202, 2.642, 11.404], [9.357, 4.074, 6.092], [6.7, 7.83, 8.558], [0.802, 9.751, 7.572], [1.196, 6.474, 10.116], [0.252, 5.694, 9.053], [4.373, 0.968, 5.994], [9.897, 6.681, 8.053], [2.63, 5.498, 6.11], [8.415, 7.414, 10.504], [3.447, 0.871, 8.995], [6.017, 5.767, 18.23], [0.307, 9.881, 10.159], [7.668, 4.878, 11.555], [10.108, 5.933, 12.091], [7.42, 2.819, 6.814], [1.883, 1.278, 8.812], [4.86, 0.087, 13.79], [0.444, 3.66, 6.004], [4.423, 2.023, 8.43], [1.805, 4.212, 6.736], [0.62, 0.262, 8.811], [6.208, 8.606, 11.045], [3.784, 10.035, 8.134], [9.432, 7.019, 6.513], [6.34, 7.835, 6.98], [5.81, 2.879, 11.631], [9.534, 5.015, 9.858], [7.343, 8.566, 9.904], [4.744, 7.287, 12.961], [8.34, 2.939, 5.406], [7.462, 1.465, 7.747], [3.645, 9.029, 11.379], [3.825, 1.149, 10.606], [3.215, 7.379, 13.536], [8.828, 5.906, 11.034], [4.804, 7.917, 11.431], [3.541, 6.37, 7.158], [8.438, 3.956, 7.49], [7.798, 10.165, 9.668], [2.795, 9.296, 5.836], [6.889, 3.697, 10.728], [5.598, 9.187, 6.416], [9.528, 9.819, 12.907], [0.24, 7.899, 5.969], [0.266, 9.778, 11.797], [7.705, 2.936, 21.291], [3.395, 2.906, 17.74], [2.232, 6.479, 19.192], [6.401, 8.227, 19.187], [7.704, 9.937, 21.292], [3.866, 1.182, 21.788], [0.216, 5.926, 14.89], [1.201, 6.431, 22.884], [7.749, 1.184, 23.248], [10.233, 6.433, 21.49], [10.232, 2.933, 21.492], [7.621, 2.839, 19.15], [2.496, 4.682, 23.26], [1.201, 2.931, 22.884], [2.854, 8.889, 13.962], [6.377, 0.957, 19.169], [8.893, 1.19, 19.62], [7.748, 4.683, 23.247], [6.456, 2.93, 22.878], [3.267, 10.282, 17.457], [9.118, 4.682, 21.776], [2.05, 3.196, 19.306], [2.224, 2.226, 16.066], [10.218, 1.26, 18.007], [0.055, 1.181, 23.304], [3.058, 5.631, 17.418], [9.571, 2.745, 13.697], [5.309, 1.18, 23.309], [2.295, 0.688, 14.701], [8.725, 2.689, 17.478], [1.202, 9.93, 22.884], [0.054, 4.683, 23.306], [2.455, 6.435, 21.302], [1.015, 6.821, 17.243], [3.919, 10.146, 15.488], [9.674, 8.385, 15.531], [4.758, 1.271, 18.02], [10.231, 9.931, 21.493], [3.459, 8.195, 19.642], [3.682, 1.067, 19.674], [4.979, 9.931, 21.496], [6.455, 6.43, 22.877], [2.496, 1.185, 23.261], [5.308, 8.18, 23.309], [3.222, 0.142, 12.66], [9.119, 1.182, 21.776], [1.117, 1.226, 19.487], [2.454, 2.936, 21.301], [7.706, 6.435, 21.291], [7.565, 6.561, 19.126], [0.998, 8.155, 19.319], [2.496, 8.184, 23.258], [3.868, 8.181, 21.787], [0.616, 10.001, 17.64], [7.447, 9.802, 19.244], [5.308, 4.681, 23.309], [7.748, 8.183, 23.246], [8.358, 4.672, 19.594], [2.218, 9.873, 19.204], [10.184, 8.239, 17.752], [0.054, 8.18, 23.306], [4.98, 2.931, 21.496], [8.713, 6.758, 17.387], [6.456, 9.93, 22.878], [9.119, 8.181, 21.776], [0.959, 2.81, 17.575], [4.24, 1.617, 15.921], [7.34, 1.536, 15.425], [4.98, 6.43, 21.495], [3.866, 4.681, 21.788], [2.454, 9.937, 21.302], [3.674, 4.667, 19.654], [8.507, 4.555, 15.332], [8.508, 6.475, 15.443], [5.791, 10.211, 16.6], [2.011, 3.945, 15.221], [8.312, 10.203, 17.296], [1.784, 5.733, 15.829], [8.887, 2.664, 15.396], [10.39, 1.525, 15.807], [10.134, 4.575, 13.585], [8.953, 8.281, 19.488], [1.056, 4.867, 19.46], [4.733, 4.584, 17.623], [8.538, 7.364, 13.621], [5.881, 3.077, 18.168], [3.24, 6.604, 14.956], [0.375, 1.177, 13.877], [7.631, 9.653, 14.684], [5.277, 5.964, 14.85], [4.999, 4.458, 15.856], [5.152, 2.006, 14.299]]}, "run_times": ["melt and quench of 2 cells with the learned potential PET-MAD, 64 runs (164 atoms): 1,994 to 6,087 s each on 4 vCPUs (AMD EPYC, Intel Xeon).", "r²SCAN relaxation, 128 runs (164 atoms): 133 to 857 s each on 16 vCPUs (AMD EPYC, Intel Xeon).", "HSE06 single point, 4 runs (164 atoms): 592 to 781 s each on 16 vCPUs (AMD EPYC, Intel Xeon)."]}